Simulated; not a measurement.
{"formula": "Zn3(PO4)2", "space_group": "P2_1/c", "property": "orbital make-up of the electronic states", "method": {"name": "r²SCAN, with Löwdin's projections of the states", "program": "our DFT code", "known_error": "In our tests on 61 crystals, our DFT code and VASP agreed within 0.05 eV on a centre and 1 point on a share nine times in ten, but another choice of orbitals often changes a share by 10 to 60% of itself, and typically moves a centre by 0.1 eV, or by 0.3 for an early metal's d and 0.7 for a metal's p."}, "notes": ["Our DFT code projects the states on free atoms' orbitals, made orthogonal by Löwdin's method, and our own script averages over energy, so counts and shares are approximate.", "A shell's centre is the mean energy of the middle 80% of its filled states, over all its element's atoms, and its marks are the means around their 10% and 90% points. Its count includes its share of the bonds, so a formally empty shell has one too.", "What a shell has below the lowest energy that is counted, as in the 2s bands of N, O and F, is left out, so its count can be short.", "In our tests against measurement (in arXiv:1505.05245 and arXiv:2007.11150), r²SCAN put the d states of Zn and Cd 1.6 to 3.2 eV too high.", "Energies are from the valence-band top, and states are counted down to −12 eV, or −17 for Zn 3d. A shell may have gaps between its marks, so its centre is a mean and needn't be a level. Weight in a distant band can pull a mark far out, and the centre too.", "The shares of the highest filled and the lowest empty state are means over any states that are degenerate with them. Those within 0.3 eV can differ, since a flatter band nearby can outweigh that state.", "The remaining notes are on the crystal's structure and ground state.", "The gap in r²SCAN is typically 20 to 30% too narrow, by our tests."], "caution": "Some of these results are doubtful; see the notes after them.", "values": {"filled_shells": {"Zn 3d": {"electrons_per_atom": 9.9, "centre_eV": -4.07, "lower_mark_eV": -5.5, "upper_mark_eV": -2.2}, "P 3p": {"electrons_per_atom": 1.0, "centre_eV": -5.24, "lower_mark_eV": -6.7, "upper_mark_eV": -2.4}, "O 2p": {"electrons_per_atom": 5.2, "centre_eV": -3.1, "lower_mark_eV": -6.8, "upper_mark_eV": -0.5}}, "shares_within_0.3_eV_of_the_valence_band_top_percent": {"O 2p": 86, "Zn 3d": 12, "the rest": 2}, "shares_within_0.3_eV_of_the_conduction_band_bottom_percent": {"O 2p": 3, "the rest": 96}, "shares_of_the_highest_filled_state_percent": {"O 2p": 84, "Zn 3d": 15, "the rest": 1}, "shares_of_the_lowest_empty_state_percent": {"O 2p": 1, "the rest": 98}}, "structure": {"cell": {"a": 8.271, "b": 9.137, "c": 8.716, "beta": 112.96}, "sites": [["Zn", "4e", 0.0131, 0.1104, 0.3704], ["Zn", "4e", 0.2962, 0.1118, 0.0562], ["Zn", "4e", 0.4158, 0.7338, 0.0311], ["P", "4e", 0.1409, 0.614, 0.6793], ["P", "4e", 0.3574, 0.0599, 0.6915], ["O", "4e", 0.044, 0.181, 0.9228], ["O", "4e", 0.1285, 0.042, 0.2359], ["O", "4e", 0.1612, 0.0201, 0.603], ["O", "4e", 0.2213, 0.7255, 0.8188], ["O", "4e", 0.2517, 0.6009, 0.5725], ["O", "4e", 0.3953, 0.1836, 0.5905], ["O", "4e", 0.3943, 0.1143, 0.8702], ["O", "4e", 0.471, 0.5761, 0.1994]], "relaxed_in": "r²SCAN", "starting_structure": "a calculated one from the Materials Project"}, "ground_state": {"method": "r²SCAN", "program": "our DFT code", "energy_above_hull_meV_per_atom": 9, "magnetic_order": "none"}, "notes_on_the_results": {"notes": ["The rest of the states lies in shells that aren't named, such as most elements' outer s, or in no orbital, as between the atoms. At the conduction-band bottom it is so large that the named shells are a poor description. Most metals' empty p shells aren't projected on, so their neighbours' counts and shares take in part of that weight.", "The remaining notes are on the crystal's structure and ground state.", "The crystal lies 9 meV per atom above another structure of this formula, a measured one (COD 1534346) in space group C2/c."]}, "run_times": {"this_property": ["Our DFT code, r²SCAN single point with density of states (52 atoms, 36 k-points, 336-point k-mesh for the density of states): 5.0 min on 16 vCPUs (Intel Xeon)."]}}